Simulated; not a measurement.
{"formula": "MgZrAuIn", "space_group": "Pmmm", "property": "orbital make-up of the electronic states", "method": {"name": "r²SCAN, with Löwdin's projections of the states", "program": "our DFT code", "known_error": "In our tests on 61 crystals, our DFT code and VASP agreed within 0.05 eV on a centre and 1 point on a share nine times in ten, but another choice of orbitals often changes a share by 10 to 60% of itself, and typically moves a centre by 0.1 eV, or by 0.3 for an early metal's d and 0.7 for a metal's p."}, "notes": ["Our DFT code projects the states on free atoms' orbitals, made orthogonal by Löwdin's method, and our own script averages over energy, so counts and shares are approximate.", "A shell's centre is the mean energy of the middle 80% of its filled states, over all its element's atoms, and its marks are the means around their 10% and 90% points. Its count includes its share of the bonds, so a formally empty shell has one too.", "Energies are from the Fermi level, and states are counted down to −12 eV, or −17 for Zr 4d, In 5s and In 5p. A shell may have gaps between its marks, so its centre is a mean and needn't be a level. Weight in a distant band can pull a mark far out, and the centre too.", "Densities of states are of both spins, and are converged to about 5%, except beside narrow peaks and in dips. Those at the Fermi level are averaged over about 0.1 eV, so beside a steep edge they take in its tail.", "The rest of the states lies in shells that aren't named, such as most elements' outer s, or in no orbital, as between the atoms. Most metals' empty p shells aren't projected on, so their neighbours' counts and shares take in part of that weight.", "These states are calculated without spin–orbit coupling, which would split Au 5d and In 5p."], "values": {"filled_shells": {"Zr 4d": {"electrons_per_atom": 3.3, "centre_eV": -1.81, "lower_mark_eV": -5.4, "upper_mark_eV": -0.2}, "Au 5d": {"electrons_per_atom": 9.6, "centre_eV": -4.84, "lower_mark_eV": -5.4, "upper_mark_eV": -3.6}, "In 5s": {"electrons_per_atom": 1.3, "centre_eV": -5.87, "lower_mark_eV": -7.9, "upper_mark_eV": -2.2}, "In 5p": {"electrons_per_atom": 2.7, "centre_eV": -2.7, "lower_mark_eV": -5.9, "upper_mark_eV": -0.6}}, "states_at_the_fermi_level_per_eV_per_atom": 0.53, "mean_states_per_eV_per_atom_in_ranges_from_the_fermi_level": {"−1.5 to 0 eV": 0.64, "−0.3 to 0 eV": 0.56, "0 to 0.3 eV": 0.54, "0 to 1.5 eV": 0.41}, "shares_at_the_fermi_level_percent": {"Zr 4d": 65, "In 5p": 11, "Au 5d": 7, "In 5s": 1, "the rest": 17}, "states_at_the_fermi_level_per_eV_per_atom_of_its_element": {"Zr 4d": 1.37, "Au 5d": 0.14, "In 5s": 0.015, "In 5p": 0.24}}, "structure": {"cell": {"a": 4.062, "b": 4.39, "c": 4.508}, "sites": [["Mg", "1a", 0, 0, 0], ["Zr", "1g", 0, 0.5, 0.5], ["Au", "1f", 0.5, 0.5, 0], ["In", "1d", 0.5, 0, 0.5]], "relaxed_in": "r²SCAN", "starting_structure": "a calculated one from the Alexandria database"}, "ground_state": {"method": "r²SCAN", "program": "our DFT code", "energy_above_hull_meV_per_atom": 98, "magnetic_order": "none"}, "notes_on_the_results": {"notes": ["Within 1.5 eV of the Fermi level the density of states, per eV and atom and averaged over about 0.1 eV, is highest (0.72) at −1.40 eV. It stays above half of that from −1.88 to +1.08 eV, which reaches beyond those 1.5 eV. Within 1.5 eV of the Fermi level it is lowest (0.21) at +1.30 eV."]}, "run_times": {"this_property": ["Our DFT code, r²SCAN single point with density of states (4 atoms, 576 k-points, 3,600-point k-mesh for the density of states): 27 s on 4 vCPUs (AMD EPYC)."]}}